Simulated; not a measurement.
{"formula": "V6O13", "space_group": "Fmmm", "property": "surface energy and work function", "of": {"face": "(1 1 5)", "termination": "O (out of 5 O), with 4 O (out of 5 O) at 0.86 Å and V at 1.10 Å beneath it as cut"}, "method": {"name": "r²SCAN on a slab", "program": "dft", "known_error": "In our r²SCAN tests on four faces of Fe and Ni, work functions were 0.25 to 1.0 eV too low, and Fe's mean surface energy matched measurement; other magnets' are untested."}, "notes": ["The slab was started in the crystal's magnetic order, and no other was tried at the face.", "The surface stress is rough: in our test on one face of a metal, it went from 0.8 to 1.9 N/m with the mesh and the thickness.", "The moments are sizes, for each element's outermost atoms, however deep those lie. Each is within a sphere whose radius is about 0.4 of its atom's shortest bond, so a change in that bond at the face changes the value by that alone.", "The cut isn't flat, but goes round some atoms.", "The cut breaks 14.7 V–O (1.87 to 2.34 Å) bonds per nm², for the two new faces together.", "The slab's atoms weren't shaken in DFT, so any distortion that orders the orbitals at the face may have been missed. In our tests with a U on six faces whose ions have a choice of orbitals, shaking lowered two surface energies, by 12 and 23%.", "The slab is bare and stoichiometric. A learned potential (PET-OMat) chose its cut and starting positions, from which r²SCAN relaxed it, with its middle held. A reconstruction may have been missed, and no other thickness was tried.", "The remaining notes are on the crystal's structure and ground state.", "A real form can lie above another if it is made at high pressure or temperature. DFT can also misrank two forms, as r²SCAN puts rutile above anatase, and hcp Co above bcc.", "Without a U, r²SCAN can turn an insulating oxide or halide with moments into a metal.", "r²SCAN can give a metal moments that are too large, or that the real one lacks, and can choose the wrong order."], "caution": "Some of these results are doubtful; see the notes after them.", "values": {"surface_energy_J_per_m2": 1.09, "work_function_eV": 5.74, "tensile_surface_stress_averaged_over_directions_N_per_m": 0.5, "outer_atoms_move_out_from_slab_middle_A": {"O": -0.04}, "moment_within_spheres_of_topmost_atoms_μB": {"V": 0.07}, "their_moment_within_spheres_in_the_crystal_μB": {"V": 0.44}}, "structure": {"cell": {"a": 3.672, "b": 11.813, "c": 19.821}, "sites": [["V", "8h", 0, 0.1483, 0], ["V", "16m", 0, 0.147, 0.1818], ["O", "4a", 0, 0, 0], ["O", "8h", 0, 0.3214, 0], ["O", "8i", 0, 0, 0.1968], ["O", "16m", 0, 0.1517, 0.099], ["O", "16m", 0, 0.1766, 0.2985]], "relaxed_in": "r²SCAN", "starting_structure": "a calculated one from the Materials Project", "slab": {"atoms": 152, "thickness_A": 10.5, "surface_cell": {"a": 6.19, "b": 26.47, "gamma": 91.6}}}, "ground_state": {"method": "r²SCAN", "program": "dft", "energy_above_hull_meV_per_atom": 11, "magnetic_order": "antiferromagnetic", "kind_of_order_is_decided_in_this_method": false}, "notes_on_the_results": {"notes": ["Relaxed in a learned potential, the crystal itself gains a little by distorting, which may have lowered this surface energy by up to 0.08 J/m².", "In r²SCAN+U (U = 1 eV on V) the crystal is a metal. Here it's relaxed and cut without the U, which our slabs keep only for closed shells, or for magnets with a clear gap. The slab's d or f electrons may still have settled in other orbitals than the crystal's, which isn't checked directly.", "Another cut of this face gives 1.17 J/m².", "The remaining notes are on the crystal's structure and ground state.", "The crystal lies 11 meV per atom above another structure of this formula, one from the Materials Project in space group C2/m.", "The magnetic order is undecided, since the lowest states are too close to rank with confidence."]}, "run_times": {"this_property": ["The learned potential PET-OMat, first guess at the structure, which DFT may not use (38 atoms): 8 s on 4 vCPUs (Intel Xeon).", "The learned potential PET-OMat, screening and relaxations of candidate slabs, 8 runs: from 8 s (at most 96 atoms) to 9.0 min (at most 170 atoms, 8 faces) on 16 vCPUs (AMD EPYC), summing to 28 min.", "r²SCAN relaxation in a fixed cell, 5 runs (spin-polarised, cell with vacuum): from 5.7 min (152 atoms, 10 k-points, 10 steps) to 13 min (152 atoms, 12 k-points, 15 steps) on 32 vCPUs (AMD EPYC), summing to 47 min.", "r²SCAN relaxation in a fixed cell (114 atoms, 20 k-points, spin-polarised, cell with vacuum, 8 steps): 3.7 min on 16 vCPUs (AMD EPYC).", "r²SCAN single point, 6 runs (spin-polarised): from 5.8 min (152 atoms, 27 k-points, cell with vacuum) to 35 min (152 atoms, 30 k-points, cell with vacuum) on 32 vCPUs, summing to 83 min.", "r²SCAN single point, 3 runs (spin-polarised): from 4.0 min (38 atoms, 540 k-points) to 8.4 min (38 atoms, 690 k-points) on 16 vCPUs (AMD EPYC), summing to 18 min.", "Together these used 82 vCPU-hours.", "These runs were for 6 cuts of its faces together."]}}